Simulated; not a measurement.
{"formula": "Hf2VPt", "space_group": "P4/mmm", "property": "relaxed structure and formation energy", "method": {"name": "r²SCAN", "program": "dft", "known_error": "On magnetic metals in our tests, it missed measured formation enthalpies by 0.08 eV per atom and volumes by 2% on average. Its competing phases and elements may have used any of our builds. Put on one zero, their energies agreed within 0.13 meV per atom in nine of ten, but about one magnetic run in fifty ended in another state."}, "notes": ["A learned potential took the relaxation's first steps, and DFT finished it. No distortion of lower symmetry was looked for, except any that an order of spins or orbitals brings, so the crystal may be unstable against one.", "The values with spin–orbit coupling rest on a further run, with no atom moved and the spins started along c. All the others leave it out.", "The hull is built from a list of measured and predicted phases of these elements, in the same method. Most of those were relaxed by a learned potential and then loosely by DFT, which in a few left the potential's cell as it was.", "In our tests the cohesive energies of 22 transition metals missed by 0.4 eV per atom on average, and a compound carries its elements' errors in proportion.", "The states at the Fermi level are averaged over about 0.1 eV.", "The formation energy is relative to hcp Hf, bcc V and fcc Pt.", "Our list of phases has no other structure of this formula, so none was compared.", "r²SCAN can give a metal moments that are too large, or that the real one lacks, and can choose the wrong order."], "structure": {"cell": {"a": 3.37, "c": 6.365}, "sites": [["Hf", "2g", 0, 0, 0.248], ["V", "1c", 0.5, 0.5, 0], ["Pt", "1d", 0.5, 0.5, 0.5]], "relaxed_in": "r²SCAN", "before_relaxation": {"source": "a calculated one from the Alexandria database", "space_group": "P4/mmm", "cell": {"a": 3.299, "c": 6.574}, "sites": [["Hf", "2g", 0, 0, 0.2442], ["V", "1c", 0.5, 0.5, 0], ["Pt", "1d", 0.5, 0.5, 0.5]]}}, "values": {"formation_energy_eV_per_atom": -0.605, "energy_above_hull_meV_per_atom": 59, "cohesive_energy_eV_per_atom": 6.37, "band_gap_eV": 0.0, "states_at_fermi_level_per_eV_per_atom": 0.66, "unenhanced_sommerfeld_coefficient_mJ_per_K2_per_mol_of_atoms": 1.57, "density_g_per_cm3": 13.85, "volume_Å3_per_atom": 18.07, "magnetic_order": "ferromagnetic", "kind_of_order_is_decided_in_this_method": true, "net_moment_μB_per_formula_unit": 1.93, "formation_energy_with_spin_orbit_eV_per_atom": -0.607, "band_gap_with_spin_orbit_eV": 0.0, "states_at_fermi_level_with_spin_orbit_per_eV_per_atom": 0.68, "dimensions_of_bonding": 3, "is_polar": false, "nearest_neighbours_Å": {"Hf–V": 2.86, "Hf–Pt": 2.87}, "neighbours": {"Hf": "4 V at 2.86 Å, 4 Pt at 2.87 Å and 6 Hf (1 at 3.16, 1 at 3.21 and 4 at 3.37 Å)", "V": "8 Hf at 2.86 Å, 2 Pt at 3.18 Å and 4 V at 3.37 Å", "Pt": "8 Hf at 2.87 Å, 2 V at 3.18 Å and 4 Pt at 3.37 Å"}, "lowest_mixture_of_other_formulas": [{"formula": "Hf2Pt", "space_group": "Fd-3m", "share_of_atoms": 0.5, "formation_energy_eV_per_atom": -0.846, "structure_is_by_analogy": true}, {"formula": "Hf2V3Pt", "space_group": "R-3m", "share_of_atoms": 0.5, "formation_energy_eV_per_atom": -0.482, "structure_is_from": "Alexandria"}], "energy_above_that_mixture_meV_per_atom": 59}, "run_times": {"relaxation_and_ground_state": ["The learned potential PET-OMat, first guess at the structure, which DFT may not use (4 atoms): 8 s on 4 vCPUs (Intel Xeon).", "r²SCAN single point, 11 runs: from 6 s (4 atoms, 432 k-points, light settings) to 46 s (16 atoms, 128 k-points, spin-polarised, light settings) on 4 vCPUs (Intel Xeon), summing to 3.2 min.", "r²SCAN single point, 3 runs (spin-polarised): from 35 s to 74 s (both of those: 8 atoms, 1,600 k-points) on 16 vCPUs, summing to 2.5 min.", "r²SCAN relaxation (4 atoms, 512 k-points, spin-polarised, 6 steps): 27 s on 4 vCPUs (Intel Xeon).", "r²SCAN relaxation, 5 runs (spin-polarised): from 11 s (8 atoms, 256 k-points, 5 steps) to 79 s (16 atoms, 800 k-points, 5 steps) on 16 vCPUs, summing to 2.9 min.", "r²SCAN single point with band energies (4 atoms, 3,200 k-points, bands at 269 k-points, spin-polarised): 33 s on 16 vCPUs (Intel Xeon).", "r²SCAN single point with density of states (4 atoms, 2,000 k-points, spin-polarised): 46 s on 4 vCPUs (Intel Xeon).", "r²SCAN+SOC single point with density of states (4 atoms, 2,000 k-points): 91 s on 16 vCPUs (Intel Xeon).", "Together these used 2.3 vCPU-hours."]}}